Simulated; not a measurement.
{"formula": "Pt2RhGe", "space_group": "Fmmm", "property": "plasma frequency and Fermi velocity", "method": {"name": "r²SCAN", "program": "The DFT code and BoltzTraP2 26.3.1", "known_error": "In our tests on 28 metals, its plasma frequencies missed the measured ones by 13% in the median and were mostly too high, most of all in the magnets Fe and FeSn, at 1.7 and 2.6 times the measured."}, "notes": ["BoltzTraP2 interpolated the bands from 280 irreducible k-points. The sums over the Fermi surface are at 300 K, without spin–orbit coupling. The plasma frequency is Drude's, unscreened. All electrons are taken to have one mean free path λ, which isn't calculated. Correlations that make electrons heavier are left out."], "structure": {"cell": {"a": 7.594, "b": 7.831, "c": 7.947}, "sites": [["Pt", "8f", 0.25, 0.25, 0.25], ["Pt", "8h", 0, 0.192, 0], ["Rh", "8g", 0.3126, 0, 0], ["Ge", "8i", 0, 0, 0.2502]], "relaxed_in": "r²SCAN", "starting_structure": "a calculated one, made by putting other elements into a structure from the Materials Project or the Crystallography Open Database and relaxing it with the learned potential PET-OMat"}, "values": {"plasma_frequency_eV": 3.05, "rms_fermi_velocity_1e5_m_per_s": 2.46, "resistivity_times_mean_free_path_1e-16_ohm_m2": 13.9, "lowest_plasma_frequency_eV": 2.77, "highest_plasma_frequency_eV": 3.28, "resistivity_times_mean_free_path_along_best_axis_1e-16_ohm_m2": 11.8, "resistivity_times_mean_free_path_along_worst_axis_1e-16_ohm_m2": 17.9}, "ground_state": {"method": "r²SCAN", "program": "dft", "energy_above_hull_meV_per_atom": 36, "magnetic_order": "none"}, "notes_on_the_results": {"notes": ["The plasma frequency is 3.28 eV along a, 3.09 along b and 2.77 along c, with a root mean square of 3.05. On their own k-mesh, these sums have 0.87 states per eV and atom at the Fermi level.", "The resistivity times λ is 11.8 × 10⁻¹⁶ Ω m² along a, 13.3 along b and 17.9 along c, with a harmonic mean of 13.9."]}, "run_times": {"this_property": ["r²SCAN single point with band energies (8 atoms, 7×7×7 k-mesh, bands at 111 k-points): 30 s on 4 vCPUs (AMD EPYC).", "r²SCAN single point with band energies, 2 runs (8 atoms, 7×7×7 k-mesh): 8 s (bands at 280 k-points) and 9 s (bands at 320 k-points) on 16 vCPUs (AMD EPYC).", "BoltzTraP2, band interpolation and Boltzmann transport, 2 runs (8 atoms, 5 bands): 4 s (111 irreducible k-points) and 4 s (280 irreducible k-points) on 4 vCPUs (AMD EPYC).", "Together these used 7.1 vCPU-minutes."]}}